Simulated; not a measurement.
{"formula": "Cr2O5", "space_group": "Cmcm", "property": "altermagnetism and spin splitting", "method": {"name": "r²SCAN+U+rVV10 (U = 1 eV on Cr)", "program": "dft", "known_error": "Its classing of a given order agreed with a second analysis for all 137 antiferromagnets in our tests, and r²SCAN overstated the largest splitting by 40% in the one metal that we set against photoemission (Yang et al., arXiv:2405.12575)."}, "notes": ["These values belong to the calculated collinear order, which may well not be the real one, and another order would have others.", "The remaining notes are on the crystal's structure and ground state.", "In our tests on oxides, the gap in r²SCAN with a U missed measured ones by 0.5 eV on average, and was about as often too wide as too narrow.", "r²SCAN+U+rVV10 can choose the wrong magnetic order, or give one to a crystal that really has none."], "caution": "Some of these results are doubtful; see the notes after them.", "structure": {"cell": {"a": 3.578, "b": 9.992, "c": 10.812}, "sites": [["Cr", "8f", 0, 0.2014, 0.1006], ["O", "4c", 0, 0.2732, 0.25], ["O", "8f", 0, 0.048, 0.1157], ["O", "8f", 0, 0.2506, 0.5692]], "relaxed_in": "r²SCAN+U+rVV10 (U = 1 eV on Cr)", "starting_structure": "a calculated one from the Alexandria database"}, "values": {"is_altermagnet": true, "largest_spin_moment_within_a_sphere_μB": 0.74, "wave_type": "d", "mean_splitting_in_the_top_1_eV_of_filled_states_eV": 0.002, "mean_splitting_in_the_bottom_1_eV_of_empty_states_eV": 0.007, "largest_splitting_in_those_filled_states_eV": 0.007, "is_clearly_below_other_sorts_of_order": false, "best_other_order_less_best_altermagnet_meV_per_magnetic_atom": 0.1}, "ground_state": {"method": "r²SCAN+U+rVV10", "program": "dft", "energy_above_hull_meV_per_atom": 142, "magnetic_order": "antiferromagnetic"}, "notes_on_the_results": {"notes": ["In the calculated order, spins are parallel out to 2.98 Å, and opposed in all of the Cr–Cr pairs at 3.23 Å and in none at 3.58 Å. The real crystal's pattern can be another.", "It is an altermagnet, of d-wave type. No translation or inversion takes one spin's atoms to the other's, but a twofold rotation does. So the two spins' bands are split, with a sign that changes across two surfaces through Γ. Of the orders that were searched, the best that isn't an altermagnet lies within 0.5 meV per Cr of it, which is too close to rank. That compares the best order of each sort on the structure and k-points of the search's rougher runs, and so leaves out what each gains by relaxing. An order that alternates from cell to cell is no altermagnet. For each of the 5 distinct ways to double the cell, the one that is most like this order was also run, with no atom moved from this order's own relaxed structure. The lowest of those, which alternates across the (010) planes, lies within 0.5 meV per Cr of it, which is too close to rank. The energy that is given for the best other order counts the lowest of the doubled cells too.", "The splittings leave out spin–orbit coupling, and are between each band and the same band of the other spin at its k-point. A mean splitting is over a mesh of 1,009 k-points that is skewed to keep off the planes where symmetry allows no splitting. The largest splitting found in the top 1 eV of the filled states is 0.007 eV, between −0.13 and −0.12 eV from the valence top, at a point near k = (0.44, 0.67, 0.33). Bands are paired in order of energy, which understates a splitting where they cross. Here k is in the reciprocal axes of the conventional cell.", "The remaining notes are on the crystal's structure and ground state.", "The crystal's relaxation moved far from the starting structure.", "Another structure of this formula, one from the Materials Project in space group Pmmn, lies 30 meV per atom below the crystal."]}, "run_times": {"this_property": ["r²SCAN+U+rVV10 single point with band energies (14 atoms, 192 k-points, bands at 504 k-points, spin-polarised): 26 s on 16 vCPUs (AMD EPYC).", "r²SCAN+U+rVV10 single point, 6 runs (spin-polarised): from 5 s (14 atoms, 96 k-points) to 32 s (28 atoms, 48 k-points) on 16 vCPUs, summing to 1.9 min.", "Together these used 38 vCPU-minutes."]}}